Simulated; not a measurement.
{"formula": "CaTbInBr6", "space_group": "P-31c", "property": "relaxed structure and formation energy", "method": {"name": "r²SCAN+rVV10", "program": "our DFT code"}, "notes": ["A learned potential took the relaxation's first steps, and DFT finished it. No distortion of lower symmetry was looked for, except any that an order of spins or orbitals brings, so the crystal may be unstable against one.", "The hull is built from a list of measured and predicted phases of these elements, in the same method. Most of those were relaxed by a learned potential and then loosely by DFT, which in a few left the potential's cell as it was.", "Through its 6 Br, Ca shares edges with 3 Tb, and corners with 6 In. Through its 6 Br, Tb shares edges with 3 Ca, and corners with 6 In. Through its 6 Br, In shares corners with 6 Ca and 6 Tb.", "Our list of phases has no other structure of this formula, so none was compared.", "Tb is calculated as trivalent, with its 4f electrons held in the core, so their moment and levels are left out. Its PAW file is pslibrary's, regenerated with an added f projector that was set by agreement with VASP.", "Holding 4f in the core leaves false steps in formation energy from one lanthanide to the next. The energy above the hull mostly cancels these steps. A frozen 4f shell overstates the lanthanides' contraction. In our r²SCAN tests against measured cells, insulators' volumes were typically 2% too large with Pr or Nd and 1 to 2% too small with Dy to Tm, against 0.5% too large with Y, La or Lu.", "The gap in r²SCAN+rVV10 is usually too narrow, but the 4f levels that are left out, above all Pr's and Tb's, can really lie inside a wide gap, and make the real one narrower still."], "values": {"formation_energy_eV_per_atom": -1.862, "energy_above_hull_meV_per_atom": 23, "band_gap_eV": 3.19, "gap_is_direct": false, "least_direct_gap_eV": 3.41, "density_g_per_cm3": 4.13, "volume_Å3_per_atom": 35.4, "magnetic_order_without_4f_moments": "none", "dimensions_of_bonding": 3, "is_polar": false, "nearest_neighbours_Å": {"Tb–Br": 2.81, "Ca–Br": 2.88, "In–Br": 3.25}, "neighbours": {"Ca": "6 Br at 2.88 Å [CaBr₆ octahedron, angles 82 to 97°]", "Tb": "6 Br at 2.81 Å [TbBr₆ octahedron, angles 85 to 97°]", "In": "6 Br at 3.25 Å [InBr₆ octahedron, angles 87 to 93°]", "Br": "1 Tb at 2.81 Å, 1 Ca at 2.88 Å and 1 In at 3.25 Å"}, "lowest_mixture_of_other_formulas": [{"formula": "CaInBr3", "space_group": "Cmcm", "share_of_atoms": 0.556, "formation_energy_eV_per_atom": -1.678, "structure_is_from": "the Materials Project"}, {"formula": "TbBr3", "space_group": "Cmcm", "share_of_atoms": 0.444, "formation_energy_eV_per_atom": -2.144, "structure_is_by_analogy": true}], "energy_above_that_mixture_meV_per_atom": 23}, "structure": {"cell": {"a": 7.363, "c": 13.575}, "sites": [["Ca", "2c", "1/3", "2/3", 0.25], ["Tb", "2d", "2/3", "1/3", 0.25], ["In", "2b", 0, 0, 0], ["Br", "12i", 0.0077, 0.3739, 0.63]], "relaxed_in": "r²SCAN+rVV10", "before_relaxation": {"source": "a calculated one from the Alexandria database", "space_group": "P-31c", "cell": {"a": 7.453, "c": 14.334}, "sites": [["Ca", "2c", "1/3", "2/3", 0.25], ["Tb", "2d", "2/3", "1/3", 0.25], ["In", "2b", 0, 0, 0], ["Br", "12i", 0.0091, 0.3718, 0.6365]]}}, "notes_on_the_results": {"notes": ["The formation energy is relative to fcc Ca, hcp Tb (taken without spin, though weak 5d moments would lower that metal by about 20 meV per atom in r²SCAN with 4f frozen), fcc In and solid Br₂.", "No moments survive from a start with parallel spins.", "The band gap is indirect, from Γ to M. The least direct gap lies at Γ."], "on_the_method": {"known_error": "On compounds with a large volume per atom in our tests, it missed measured formation enthalpies by 0.06 eV per atom and volumes by 1.7% on average. Its competing phases and elements may have used any of our builds. Put on one zero, their energies agreed within 0.13 meV per atom in nine of ten, but about one magnetic run in fifty ended in another state."}}, "run_times": {"relaxation_and_ground_state": ["The learned potential PET-OMat, first guess at the structure, which DFT may not use (18 atoms): 12 s on 4 vCPUs (AMD EPYC).", "Our DFT code, r²SCAN+rVV10 single point (18 atoms, 18 k-points, spin-polarised): 35 s on 4 vCPUs (Intel Xeon).", "Our DFT code, r²SCAN+rVV10 relaxation, 2 runs (18 atoms): 8 s (18 k-points, 7 steps) and 13 s (75 k-points, 2 steps) on 16 vCPUs.", "Our DFT code, r²SCAN+rVV10 single point with band energies (18 atoms, 18 k-points, bands at 29 k-points): 14 s on 16 vCPUs (Intel Xeon).", "Our DFT code, r²SCAN+rVV10 single point with band energies (18 atoms, 18 k-points, bands at 9 k-points): 41 s on 4 vCPUs (Intel Xeon).", "Together these used 15 vCPU-minutes."]}}